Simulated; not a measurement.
{"formula": "Hg2CdS3", "space_group": "Cmc2_1", "property": "electronic permittivity and Born charges", "method": {"name": "HSE06 perturbation theory, with the ions held, on the structure from r²SCAN+rVV10", "program": "dft", "known_error": "In our tests of HSE06 on 19 crystals without moments, the electronic permittivity was typically 2% from the measured one, and at worst 35% too low."}, "notes": ["The indices and the reflectance, at normal incidence, hold well below the gap and above the vibrations, and the polarisability is by Clausius and Mossotti's relation. A single permittivity is a mean over directions, and the single index and the reflectance follow from the mean electronic permittivity. The principal indices are listed lowest first, and the birefringence is their spread.", "Tensors have x along a and y in the plane of a and b, and a Born tensor is that of the atom at its site's listed position, with a row for each direction of the field. An element's sites are numbered in the structure's order.", "The structure's stability wasn't tested in HSE06.", "The values leave out spin–orbit coupling."], "caution": "Some of these results are doubtful; see the notes after them.", "values": {"electronic_permittivity": 6.67, "refractive_index": 2.58, "principal_refractive_indices": [2.574, 2.583, 2.589], "birefringence": 0.015, "reflectance_below_the_gap": 0.195, "electronic_polarisability_Å3_per_formula_unit": 23.8, "electronic_permittivity_tensor": [[6.63, 0, 0], [0, 6.67, 0], [0, 0, 6.7]], "born_charges_e": [{"site": "Hg", "mean": 2.63, "tensor": [[2.6, -0.13, -0.1], [0.13, 2.59, 0.05], [0.12, -0.07, 2.71]]}, {"site": "Cd", "mean": 2.25, "tensor": [[2.23, 0, 0], [0, 2.25, 0.11], [0, -0.12, 2.27]]}, {"site": "S1", "mean": -2.48, "tensor": [[-2.56, 0, 0], [0, -2.43, -0.08], [0, -0.04, -2.43]]}, {"site": "S2", "mean": -2.52, "tensor": [[-2.43, -0.01, 0.06], [-0.09, -2.5, -0.03], [0.03, -0.03, -2.63]]}]}, "structure": {"cell": {"a": 12.475, "b": 7.204, "c": 6.789}, "sites": [["Hg", "8b", 0.1667, 0.1674, 0], ["Cd", "4a", 0, 0.3338, 0.4987], ["S", "4a", 0, 0.3359, 0.1254], ["S", "8b", 0.1655, 0.1673, 0.6227]], "relaxed_in": "r²SCAN+rVV10", "starting_structure": "a calculated one from the Alexandria database"}, "ground_state": {"method": "r²SCAN+rVV10", "program": "dft", "energy_above_hull_meV_per_atom": 32, "magnetic_order": "none"}, "notes_on_the_results": {"notes": ["The DFT code puts the error of ε∞ from its k-points at 0.25, or 3.7% of its mean, which is within the 5% that we allow.", "Where the gap without exact exchange is narrow or closed, as it is here, HSE06's electronic permittivity can be far off.", "The remaining notes are on the crystal's structure and ground state.", "In r²SCAN+rVV10, a gap as narrow as this crystal's is often half the real one, or less."]}, "run_times": {"this_property": ["HSE06 single point (12 atoms, 36 k-points): 37 s on 16 vCPUs (AMD EPYC).", "HSE06 DFPT permittivity and Born charges with their ground state (12 atoms, 36 k-points, 8×8×8 k-mesh for the field's response in a reduced basis, 2×2×2 k-mesh for the exact exchange in that response): 28 min on 32 vCPUs (AMD EPYC).", "Together these used 15 vCPU-hours."]}}